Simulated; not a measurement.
{"film": "amorphous In–Ga oxide (In:Ga = 1:2)", "defect": "one H in an oxygen vacancy", "series": "Single H atoms in oxygen vacancies in amorphous In–Ga oxide (In:Ga = 1:2), from site to site", "method": "Plane-wave PAW DFT in our DFT code, at the one k-point (¼, ¼, ¼) and at the film's own fixed lattice. r²SCAN found the structures, with the middle of a smooth cutoff at 330 eV in the searches and then at 540 eV. HSE06, DD-PBE0 and HISS are single points at those structures, at 510 eV. DD-PBE0 has 1/ε∞ = 0.284 of exact exchange, by the film's calculated ε∞, and HISS is a double range-separated hybrid. An even number of electrons was relaxed without spin, and then tested for a lower magnetic state in r²SCAN, but in the hybrids only at saddles with a narrow gap. \"HSE06, relaxed\" is no single point, but has each structure converged again in HSE06. At each charge DFT relaxed starting structures about the site, and for a full shell that stayed there a learned potential proposed more. The lowest form at the site was taken, which needn't be the lowest in the cell. Where hops were searched, it then settled, step by step, into any lower minimum that it reaches with its electrons kept, either over less than 0.2 eV or, if that minimum is no hop away, by a way no higher than its lowest hop. Values are for the settled form unless they say otherwise. Only forms with the H on metal were searched, and a hydroxyl beside trapped electrons may lie lower. Further electrons count as the defect's if a metal within 4.2 Å of the H has a good share of them, so their trap may be a new bond beside it. Some starts at −1 moved metals or an O by 1 to 3 Å to make room for one, and how fast such a form arises is unknown. The learned potential followed up only the first round of those starts, and only where that gave a new or lower form. A formation energy has the Fermi level at the conduction edge, counts O from ½O₂ and H from ½H₂ at rest, and has Kumagai and Oba's correction for a charge's images. A level (q/q′) is the Fermi level at which those charges tie. Levels are counted from the same method's conduction edge in the perfect cell, with its atoms at rest, so a negative one is in the gap and a positive one in the band. That edge is at Γ, from a 2×2×2 mesh. Electrons that spread over more than a quarter of the atoms are the band's, and give no value. Atoms' shares and charges, lengths and harmonic wavenumbers are r²SCAN's. A free energy adds the ideal gas and three modes for each atom that comes or goes, and no other change in the film's vibrations or edges. To see whether the glass itself had relaxed, each full shell's form was undone, with any missing O put back in the best of up to 25 holes. A form one hop away wasn't, and may include such a gain. It's the end of one of the lowest few hops, and others may end lower. In, Ga and Zn count as bonded to O within 2.65, 2.35 and 2.5 Å, and to H within 2.45, 2.2 and 2.25. A bond to O is broken or made if it passes that by 0.15 Å on both sides. Coordinates are in Å from the O, the vacant site, the H or the middle of two H.", "film's_making": "The film is modelled by 8 cubic, periodic and stoichiometric cells of 180 atoms, with no surface and no hydrogen of their own. A learned potential cooled each from a melt, at 10 K/ps from 1,900 to 700 K, at no pressure. r²SCAN relaxed the cells to zero pressure, though a cube keeps a shear stress of about 1 GPa, and aged them: it put a vacancy (neutral, and +2) or a proton at each O, or a hydride beside each metal atom, relaxed, undid that and relaxed again, and kept any form that was over 0.04 eV lower with no O–O or metal–metal bond. A wider search can still find lower ones. A sputtered or ALD film isn't made so, and its structure may differ.", "known_errors": "At 34 sites r²SCAN's search was repeated with twice the effort and another seed. Of their 60 forms, 49 kept their energy within 0.05 eV. Seven came out lower, by up to 0.4 eV (about 30% of r²SCAN's gap), and four higher, by up to 0.75. Forms in five compositions were relaxed again in cells eight times as large, in r²SCAN at the lower cutoff and with no new search. Some bare vacancies then gave their electrons to the band, and fell by 0.4 to 1.5 eV (30% of r²SCAN's gap or more), so the small cell can hold forms that a film wouldn't. They were all three neutral ones whose filled level lay within 0.3 eV of the conduction edge, three of 13 from there to 0.7, and seven of nine at +1 within 0.6, but none of 13 deeper forms. With electrons kept at the defect, 39 levels moved by 0.05 eV (root mean square; 4% of that gap), and 81 formation energies by 0.06, but 20 others, in which more than five atoms move over 0.5 Å, by 0.18 (15%). At the same structures, 16 r²SCAN levels differed in VASP by 0.04 eV, and 40 formation energies by 0.07 (root mean squares; 3 and 5% of the gap). From each method's conduction edge, 29 levels lay on average 0.57 eV higher in r²SCAN than in the RPA with G₀W₀'s edge, and 0.40 higher in HSE06 (19 and 14% of G₀W₀'s gap). DD-PBE0's and HISS's differed from the RPA's by 2 and 5% of it (root mean squares), though their gaps are 17% wider. Those tests were made before starts that rearrange the film were added at −1. With about twice the starts, that form's energy then stayed within 0.05 eV at 11 of 16 sites, fell at two, by up to 0.7 eV (about half of r²SCAN's gap), and rose at three, by up to 0.5. In cells eight times as large, 20 forms with two electrons trapped beside one H were relaxed again too. Five of the nine whose filled level lay over r²SCAN's conduction edge or within 0.3 eV of it gave them to the band, but none of 11 deeper ones. With their electrons kept, their levels moved by 0.05 eV (root mean square; 3% of r²SCAN's gap). ", "lab_check": "We found no measured thermodynamic level or formation energy of this defect in an amorphous film, so those and their trends with composition are unchecked. In crystalline ZnO, r²SCAN makes H on an O site a shallow donor, as is observed. Five of hydrogen's harmonic wavenumbers in crystalline ZnO and In₂O₃ were 5.3% from measured ones in r²SCAN (root mean square, with the stretches' anharmonicity taken out), which just misses our bar of 5%. This defect's two were 8% low and 5% high. HSE06's gap of amorphous InGaZnO₄ is 21% under measured ones, and DD-PBE0's and HISS's are 8 to 9% over.", "cell": {"atoms": "In24 Ga48 O108", "side_Å": 13.07, "film's_density_g/cm³": 5.82}, "site": "cell 6, site 92 (Ga2), an O that was chosen at random, apart from its cell's others", "that_O_in_the_perfect_film": {"its_metals_(and_how_many_O_each_has)": "Ga at 1.79 Å (4 O), Ga at 1.83 Å (4 O)", "Bader_charge_e": -1.3, "electron's_potential_energy_over_the_mean_at_O_eV": 0.37, "atoms_within_3.5_Å_xyz": "O 0.00 0.00 0.00; Ga -1.46 0.34 0.97; Ga 0.89 1.47 -0.62; Ga 2.00 -1.45 -0.73; O 2.39 0.50 -0.86; O -2.62 0.97 -0.26; O 0.72 -1.70 -2.22; O 2.33 -1.39 1.14; O 0.26 1.64 -2.43; O -0.93 1.66 2.28; In -1.27 -2.26 -1.67; O 1.96 1.49 1.96; O -1.59 -0.36 -2.71; O -2.12 -0.78 2.25; O -0.56 -3.09 1.31; O -2.77 -2.00 -0.33; O 1.21 3.26 -0.22; Ga 0.62 1.23 3.21"}, "cell's_gap_eV": {"r²SCAN": 1.98, "HSE06": 3.03, "DD-PBE0": 4.06, "HISS": 4.0, "HSE06, relaxed": 3.09}, "calculated_static_permittivity_in_the_correction": 12.8, "charges": [{"charge": "+1", "starting_structures": "25", "hydrogen_is": "H on metal", "hydrogen": [{"nearest_O_Å": 2.503, "its_metals": "Ga at 1.67 Å (3 O), Ga at 1.69 Å (3 O)", "Bader_charge_e": -0.46}], "from_the_chosen_site_Å": 0.47, "film's_change": {"furthest_move": "O by 0.23 Å"}, "atoms_within_3.5_Å_xyz": "H 0.00 0.00 0.00; Ga -1.39 0.06 0.91; Ga 0.96 1.16 -0.76; O 2.29 0.00 -1.00; O -2.53 0.55 -0.38; O -0.84 1.30 2.21; O 0.26 1.20 -2.51; O 2.00 1.10 1.82; O 2.19 -1.71 1.00; Ga 2.10 -1.99 -0.86; O -1.94 -1.18 2.12; O 0.71 -2.14 -2.21; O 1.26 2.89 -0.30; O -1.55 -0.82 -2.80; Ga 0.72 0.86 3.15; In -2.02 1.32 -2.41", "H's_wavenumbers_cm⁻¹": [1793, 926, 668], "formation_energy_eV": {"r²SCAN": 3.29, "HSE06": 3.36, "DD-PBE0": 3.83, "HISS": 3.99, "HSE06, relaxed": 3.39}, "of_which_the_images'_correction_in_r²SCAN_eV": 0.11, "a_lower_form_one_hop_away": {"hop": "from H on metal to a hydroxyl", "barrier_in_r²SCAN_eV": 1.41, "formation_energy_eV": {"r²SCAN": 2.92, "HSE06": 2.92, "DD-PBE0": 3.4, "HISS": 3.64, "HSE06, relaxed": 2.95}}, "to_add_for_a_free_energy_eV": {"for its O, against 0.2 bar of O₂": {"100 °C": -0.39}, "for its H, against 0.05 bar of H₂": {"100 °C": 0.33, "250 °C": 0.45}, "note": "Those two gases can't be in equilibrium together. In H₂, water sets a far lower potential for O, which wasn't calculated."}}, {"charge": "0", "starting_structures": "7, of which 3 gave electrons to the conduction band", "hydrogen_is": "H on metal", "hydrogen": [{"nearest_O_Å": 2.686, "its_metals": "Ga at 1.58 Å (3 O)", "Bader_charge_e": -0.41}], "trapped_electrons": {"of_the_highest_filled_level": "Ga with 3 O has 38% (and gains 0.54 e), Ga with 3 O has 5% (and gains 0.27 e)", "closest_of_those_metals": "Ga–Ga at 2.91 Å, against 3.06 in the perfect film"}, "from_the_chosen_site_Å": 0.72, "film's_change": {"furthest_move": "O by 0.27 Å"}, "trapped_electrons'_Kohn–Sham_level_eV": {"r²SCAN": -0.26, "HSE06": -0.81, "DD-PBE0": -1.75, "HISS": -1.45, "HSE06, relaxed": -0.85}, "formation_energy_eV": {"r²SCAN": 4.01, "HSE06": 3.91, "DD-PBE0": 3.95, "HISS": 4.2, "HSE06, relaxed": 3.91}}, {"charge": "−1", "starting_structures": "67, of which 30 gave electrons to the conduction band, 6 trapped their charge elsewhere in the film and 2 went to another place or bonding", "hydrogen_is": "H on metal", "hydrogen": [{"nearest_O_Å": 2.587, "its_metals": "Ga at 1.79 Å (3 O), In at 1.94 Å (5 O)", "Bader_charge_e": -0.49}], "trapped_electrons": {"of_the_highest_filled_level": "Ga with 3 O has 23% (and gains 0.70 e), Ga with 3 O has 13% (and gains 0.57 e)", "closest_of_those_metals": "Ga–Ga at 2.47 Å, against 3.06 in the perfect film"}, "from_the_chosen_site_Å": 1.24, "film's_change": {"furthest_move": "Ga by 0.42 Å", "bonds_made": "1 Ga–O"}, "atoms_within_3.5_Å_xyz": "H 0.00 0.00 0.00; Ga -0.65 1.48 0.77; In -0.74 -1.03 -1.46; Ga 2.47 -0.36 -0.67; O -0.08 -2.08 1.53; O 1.25 -0.58 -2.22; O -1.46 0.40 2.13; O -2.44 -1.17 -0.35; O -2.13 1.96 -0.26; O 2.65 -0.16 1.22; Ga 1.16 2.68 -0.39; O -1.09 0.78 -2.65; O 2.60 1.60 -0.81; In -2.12 -1.58 1.77; In 1.46 -1.20 2.62; O -0.06 -3.11 -1.30; O 2.52 -2.27 -0.56", "H's_wavenumbers_cm⁻¹": [1350, 882, 829], "trapped_electrons'_Kohn–Sham_level_eV": {"r²SCAN": -0.66, "HSE06": -1.33, "DD-PBE0": -2.27, "HISS": -1.97, "HSE06, relaxed": -1.35}, "formation_energy_eV": {"r²SCAN": 4.07, "HSE06": 3.69, "DD-PBE0": 3.3, "HISS": 3.65, "HSE06, relaxed": 3.65}, "of_which_the_images'_correction_in_r²SCAN_eV": 0.1, "to_add_for_a_free_energy_eV": {"for its O, against 0.2 bar of O₂": {"100 °C": -0.39}, "for its H, against 0.05 bar of H₂": {"100 °C": 0.31}, "note": "Those two gases can't be in equilibrium together. In H₂, water sets a far lower potential for O, which wasn't calculated."}}], "level_(+1/−1)_from_the_conduction_edge_eV": {"r²SCAN": 0.39, "HSE06": 0.16, "DD-PBE0": -0.26, "HISS": -0.17, "HSE06, relaxed": 0.13}, "that_level_with_the_lower_forms_one_hop_away_eV": {"r²SCAN": 0.57, "HSE06": 0.38, "DD-PBE0": -0.05, "HISS": 0.0, "HSE06, relaxed": 0.35}, "stable_charge_at_the_conduction_edge,_before_any_hop": {"r²SCAN": "+1", "HSE06": "+1", "DD-PBE0": "−1", "HISS": "−1", "HSE06, relaxed": "+1"}, "those_methods_agree_on_it": false, "formation_energy_of_this_site's_vacancy_with_no_H,_before_any_settling_elsewhere,_by_charge_eV": {"+2": {"r²SCAN": 4.98, "HSE06": 5.27, "DD-PBE0": 6.22, "HISS": 6.52, "HSE06, relaxed": 5.32}, "0": {"r²SCAN": 3.0, "HSE06": 2.83, "DD-PBE0": 2.9, "HISS": 3.24, "HSE06, relaxed": 2.82}}, "energy_of_filling_it_from_H₂,_for_each_H,_with_electrons_at_the_conduction_edge_eV": {"from charge 0 to +1": {"r²SCAN": 0.3, "HSE06": 0.53, "DD-PBE0": 0.93, "HISS": 0.75, "HSE06, relaxed": 0.57}, "from charge +2 to +1": {"r²SCAN": -1.69, "HSE06": -1.91, "DD-PBE0": -2.39, "HISS": -2.53, "HSE06, relaxed": -1.93}}, "notes": ["At charge 0, in r²SCAN, the highest filled level lies over the conduction edge or within 0.6 eV of it, so in a larger cell the band may take its electrons.", "In HISS, the other charge is the stable one after that hop."], "note_on_the_runs": "A run of rough relaxations has up to four, with the time of all and the steps of the longest.", "run_times": ["rough r²SCAN relaxations of a search, in our DFT code, 35 runs (180 atoms): 98 to 2,051 s each on 4 vCPUs (AMD EPYC, Intel Xeon).", "relaxations with a learned potential, and not DFT, 2 runs (180 atoms): 6 to 7 s each on one shared H100.", "r²SCAN relaxation and single point, in our DFT code, 4 runs (180 atoms): 189 to 483 s each on 8 vCPUs (AMD EPYC, Intel Xeon).", "single points in HSE06, DD-PBE0, HISS, with the search for lower states, in our DFT code, 3 runs (180 atoms): 54 to 103 s each on one H100.", "HSE06 relaxation and single point, in our DFT code, 4 runs (180 atoms): 24 to 48 s each on one H100.", "r²SCAN force constants by finite differences, in our DFT code, 3 runs (180 atoms): 207 to 441 s each on 8 vCPUs (AMD EPYC, Intel Xeon).", "the molecule O₂ in each method, in our DFT code (2 atoms): 44 s on one H200.", "the molecule H₂ in each method, in our DFT code (2 atoms): 43 s on one H200.", "single points in HSE06, DD-PBE0, HISS, with the search for lower states, in our DFT code (180 atoms): 1,153 s on 16 vCPUs (Intel Xeon).", "single points in r²SCAN, HSE06, DD-PBE0, HISS, with the search for lower states, in our DFT code (180 atoms): 3,346 s on 32 vCPUs (AMD EPYC).", "single points in HSE06, with the search for lower states, in our DFT code (180 atoms): 42 s on one H100."]}